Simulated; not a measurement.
{"material": "amorphous As₁₈Ge₁₄Se₆₈", "family": "selector and phase-change alloys", "design": {"base": "Se", "second": "Ge", "second_percent": 14, "third": "As", "third_percent": 18, "fourth": null, "fourth_percent": 0}, "nominal_atomic_percent": {"As": 18.0, "Ge": 14.0, "Se": 68.0}, "method": "One cell of this glass, which learned potentials quenched from the melt and DFT then relaxed. One cell's values scatter about the glass's. The melts were cooled under a load, which was chosen to bring six trial glasses near their measured densities. So fast a quench leaves more disorder than a real glass has, and the composition may really crystallise or unmix. VASP then calculated the cells in r²SCAN+rVV10 at one k-point, without spin. A cell counts as relaxed if no force is over 0.15 eV/Å. A learned potential proposes how the ions follow a strain or a field, and directions in which it slides are pinned. That can leave one cell's modulus a fifth too high. The moduli are Voigt's averages, an upper bound. Neighbours are counted within 0.4 Å of the sum of their covalent radii but not across four-membered rings, and their means are over the atoms. The mean bond length averages each kind of bond's median. The formation energy is from the elements' crystals and molecules, whose runs had their own cutoff and k-meshes, with no correction. The electrons' responses are plain r²SCAN's. The spectrum is of independent electrons on a finer mesh, with the empty bands raised by HSE06's shift. Tauc's line is fitted where α is 100,000 to 400,000 per cm. The index is at 1550 nm, from that spectrum alone. The index leaves out the defects' absorption, below the Tauc gap or under 0.25 eV in r²SCAN. A nearly gapless cell's index can be a fifth from the others'.", "check_against_measurements": {"summary": "Against measurements on chalcogenide films and glasses, this method's mean error, and its root-mean-square error in a change, were: density 3% low and 4% (32 cases, and 1 with no value); Young's modulus 14% low and 20% (32 cases); index 7% high and 11% (18 cases); dielectric constant κ 4% high and 24% (8 cases, and 2 with no value); Tauc gap 22% low and 29% (27 cases). Over amorphous materials of all sorts, they were 1% high and 2% for 50 bond lengths, and 1% high and 13% for 53 coordination numbers. Between like materials the Tauc gap did no better than predicting no change. There were too few cases to judge dielectric constant κ. No formation energy or thermal conductivity was compared.", "properties": {"density": {"bar": "met", "least_change_taken_as_resolved": "10%"}, "Young's modulus": {"bar": "missed, with an error in a change of 20%, against a bar of 13% and 44% for predicting no change", "least_change_taken_as_resolved": "22%"}, "refractive index": {"bar": "missed, with an error in a change of 11%, against a bar of 3.5% and 22% for predicting no change", "least_change_taken_as_resolved": "13%"}, "mean bond length": {"bar": "missed, with an error in a change of 2.7% among films, against a bar of 2% and 22% for predicting no change", "least_change_taken_as_resolved": "4%"}, "mean coordination number": {"bar": "missed, with an error in a change of 13% (15% among films), against a bar of 10% and 69% for predicting no change", "least_change_taken_as_resolved": "17%"}}, "failed": {"Tauc gap, between like materials": "an error in a change of 29%, against a bar of 9% and 24% for predicting no change"}}, "atoms_in_the_cell": {"As": 18, "Ge": 14, "Se": 68}, "density_g_per_cm3": 4.221, "youngs_modulus_gpa": 14.415, "mean_coordination": 2.46, "mean_bond_length_angstrom": 2.398, "formation_energy_ev_per_atom": -0.095, "bulk_modulus_gpa": 12.527, "shear_modulus_gpa": 5.51, "failures": [], "structure_from_the_learned_potential": {"cubic_cell_side_angstrom": 14.438, "positions_angstrom": {"As": [[11.968, 9.464, 10.626], [8.347, 3.782, 13.872], [3.056, 5.167, 2.656], [9.647, 14.175, 10.076], [11.532, 3.063, 12.452], [4.401, 8.985, 11.898], [1.795, 3.945, 8.638], [9.546, 9.289, 7.746], [0.703, 5.972, 5.984], [6.567, 8.471, 2.051], [13.053, 11.918, 4.851], [4.87, 11.397, 9.251], [4.413, 1.328, 13.334], [11.479, 4.79, 4.755], [2.308, 11.532, 14.158], [10.319, 6.48, 2.067], [2.707, 6.028, 14.053], [12.61, 1.282, 3.256]], "Ge": [[10.229, 13.824, 4.273], [8.573, 0.928, 6.925], [9.911, 9.477, 0.54], [3.663, 3.783, 5.933], [6.901, 3.346, 7.524], [13.099, 9.125, 6.272], [6.095, 10.547, 6.414], [3.687, 8.498, 3.238], [0.88, 13.15, 2.599], [7.461, 6.964, 13.359], [0.436, 4.395, 11.633], [2.013, 0.862, 11.395], [6.734, 13.61, 0.411], [0.947, 7.891, 11.228]], "Se": [[6.174, 9.885, 10.577], [3.182, 10.51, 4.361], [5.657, 11.846, 13.715], [11.091, 7.854, 6.547], [13.438, 4.172, 13.476], [13.903, 11.645, 1.378], [7.883, 9.014, 5.982], [2.301, 3.36, 4.061], [3.008, 5.941, 6.787], [12.772, 3.684, 3.047], [10.08, 13.718, 7.74], [6.842, 6.756, 7.894], [12.19, 0.731, 12.541], [4.109, 9.887, 7.509], [9.403, 11.868, 10.86], [2.741, 4.733, 12.038], [9.251, 3.22, 7.152], [14.215, 6.106, 10.116], [11.439, 11.401, 11.921], [4.235, 1.604, 10.927], [5.349, 11.369, 4.251], [10.879, 0.188, 2.105], [5.649, 7.447, 4.069], [7.186, 6.257, 1.18], [0.168, 0.954, 2.029], [4.99, 3.521, 14.234], [9.735, 8.718, 2.777], [13.616, 9.67, 4.033], [4.385, 8.824, 1.009], [1.309, 13.212, 10.818], [0.167, 12.486, 13.668], [6.523, 1.08, 8.116], [8.174, 9.208, 13.361], [9.968, 11.845, 0.475], [9.295, 5.144, 3.812], [5.459, 0.544, 1.984], [7.905, 1.983, 12.284], [11.707, 7.696, 12.276], [10.267, 11.57, 4.638], [6.41, 2.599, 1.508], [6.849, 12.114, 8.023], [12.074, 8.646, 14.354], [10.572, 3.198, 0.187], [1.44, 4.52, 1.03], [1.761, 7.155, 3.294], [8.735, 7.496, 9.181], [3.026, 8.151, 10.093], [1.068, 7.785, 13.592], [13.162, 11.292, 7.2], [8.158, 12.348, 1.917], [14.323, 9.923, 10.623], [11.965, 0.264, 10.257], [5.446, 6.784, 12.113], [2.04, 1.394, 13.695], [3.079, 2.182, 7.58], [14.268, 4.063, 7.286], [1.011, 13.009, 4.896], [6.174, 4.885, 9.158], [3.703, 12.551, 12.434], [0.411, 2.405, 10.224], [2.989, 12.947, 1.557], [8.868, 5.432, 12.211], [12.474, 6.5, 3.354], [8.554, 0.226, 13.656], [8.108, 0.381, 4.689], [5.952, 3.821, 5.376], [12.045, 0.55, 5.482], [0.456, 7.95, 7.341]]}}, "structure_relaxed_by_dft": {"cubic_cell_side_angstrom": 14.492, "positions_angstrom": {"As": [[12.117, 9.671, 10.478], [8.341, 3.788, 13.941], [2.978, 5.454, 2.658], [9.607, 14.199, 10.14], [11.562, 3.107, 12.431], [4.488, 9.124, 11.967], [1.779, 4.026, 8.644], [9.663, 8.997, 7.866], [0.842, 6.157, 5.99], [6.65, 8.458, 2.142], [12.881, 11.861, 4.964], [4.967, 11.023, 8.77], [4.294, 1.433, 13.445], [11.461, 4.783, 4.777], [2.325, 11.697, 14.246], [10.412, 6.513, 2.057], [2.666, 6.203, 14.081], [12.546, 1.207, 3.355]], "Ge": [[10.068, 13.867, 4.35], [8.508, 0.889, 7.0], [9.976, 9.51, 0.354], [3.675, 3.847, 5.928], [6.814, 3.282, 7.668], [13.149, 9.064, 6.54], [6.69, 10.129, 6.14], [3.766, 8.716, 3.345], [0.755, 13.014, 2.64], [7.455, 6.991, 13.473], [0.403, 4.542, 11.655], [1.914, 1.022, 11.437], [6.867, 13.64, 0.271], [1.039, 8.051, 11.188]], "Se": [[6.218, 10.084, 10.576], [3.704, 10.884, 4.329], [5.569, 11.939, 13.826], [11.534, 7.523, 7.396], [13.409, 4.311, 13.47], [13.994, 11.433, 1.361], [8.441, 8.534, 5.846], [2.262, 3.603, 4.047], [3.111, 5.992, 6.854], [12.73, 3.591, 3.095], [10.0, 13.699, 7.798], [6.599, 6.817, 8.563], [12.352, 0.814, 12.474], [4.801, 9.16, 7.2], [9.517, 11.877, 10.954], [2.707, 4.869, 12.098], [9.18, 3.173, 7.357], [14.393, 6.262, 10.08], [11.648, 11.56, 11.85], [4.153, 1.753, 11.025], [6.003, 11.179, 4.057], [10.799, 0.138, 2.191], [5.621, 7.446, 4.136], [7.211, 6.214, 1.224], [0.103, 0.808, 2.247], [4.956, 3.61, 14.375], [9.838, 8.797, 2.619], [13.092, 9.53, 4.236], [4.496, 8.897, 1.102], [1.289, 13.386, 10.902], [0.085, 12.435, 13.747], [6.44, 0.977, 8.175], [8.085, 9.26, 13.427], [10.177, 11.869, 0.356], [9.297, 5.256, 3.804], [5.661, 0.493, 1.901], [7.793, 2.091, 12.276], [11.632, 7.82, 11.993], [9.857, 11.658, 4.842], [6.398, 2.657, 1.597], [7.076, 11.795, 7.81], [12.051, 8.533, 14.157], [10.56, 3.133, 0.109], [1.307, 4.833, 1.067], [1.76, 7.491, 3.396], [8.782, 7.323, 9.436], [3.159, 8.35, 10.116], [1.108, 8.02, 13.552], [12.959, 11.29, 7.329], [8.352, 12.419, 1.767], [0.004, 10.07, 10.559], [11.913, 0.328, 10.217], [5.451, 6.874, 12.215], [1.894, 1.555, 13.727], [2.957, 2.214, 7.495], [14.325, 4.298, 7.287], [0.825, 12.583, 4.931], [6.073, 4.699, 9.419], [3.575, 12.722, 12.439], [0.331, 2.551, 10.196], [2.844, 13.263, 1.575], [8.887, 5.49, 12.319], [12.525, 6.485, 3.434], [8.563, 0.214, 13.414], [8.044, 0.563, 4.719], [5.984, 3.832, 5.48], [11.963, 0.48, 5.553], [0.763, 8.222, 7.271]]}}, "run_times": ["melt and quench on a learned NEP in LAMMPS, and an anneal on PET-MAD-S 1.6, 6 runs (100 atoms): 838 to 1,051 s each on 4 vCPUs (AMD EPYC).", "r²SCAN+rVV10 relaxation in VASP, 6 runs (100 atoms): 551 to 1,561 s each on 16 vCPUs (AMD EPYC, Intel Xeon).", "r²SCAN response to a field in VASP, 4 runs (100 atoms): 1,511 to 2,165 s each on 16 vCPUs (AMD EPYC).", "r²SCAN+rVV10 force constants in VASP, 4 runs (100 atoms): 372 to 551 s each on 16 vCPUs (AMD EPYC, Intel Xeon).", "r²SCAN+rVV10 elastic constants in VASP, 6 runs (100 atoms): 614 to 1,094 s each on 16 vCPUs (AMD EPYC, Intel Xeon).", "HSE06 levels in VASP, 4 runs (100 atoms): 147 to 269 s each on 16 vCPUs (AMD EPYC).", "r²SCAN optical spectrum in VASP, 4 runs (100 atoms): 483 to 781 s each on 16 vCPUs (AMD EPYC, Intel Xeon)."]}